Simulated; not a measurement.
{"formula": "SrCaZnSbAs", "space_group": "Cmc2_1", "property": "dielectric response", "method": {"name": "r²SCAN perturbation theory for the field, and r²SCAN+rVV10 finite displacements for the vibrations, at 0 K", "program": "dft", "known_error": "In our tests against measurements, in r²SCAN, electronic permittivities of main-group and closed-shell compounds were typically 4% too high (65 crystals), and static ones under 20 were 4% off (85, mostly measured at room temperature)."}, "notes": ["In our tests on crystals that have gaps under 1.5 eV and no Pb or Bi, the electronic permittivity was up to 40% off.", "The indices and the reflectance, at normal incidence, hold well below the gap and above the vibrations, and the polarisability is by Clausius and Mossotti's relation. A single permittivity is a mean over directions, and the single index and the reflectance follow from the mean electronic permittivity. The principal indices are listed lowest first, and the birefringence is their spread.", "Tensors have x along a and y in the plane of a and b, and a Born tensor is that of the atom at its site's listed position, with a row for each direction of the field.", "The listed frequencies are harmonic, at Γ and transverse, with each degenerate set given once. Stability away from Γ wasn't calculated.", "The static permittivity is for a cell that keeps its shape, so it leaves out any part from a piezoelectric strain.", "The values leave out spin–orbit coupling.", "The remaining notes are on the crystal's structure and ground state.", "Without spin–orbit coupling, a narrow gap in r²SCAN+rVV10 of a compound of Sb, Te, Hg or Tl can be too wide as well as too narrow.", "With spin–orbit coupling a gap in r²SCAN+rVV10 is usually too narrow, so it needn't be nearer the real one than the gap without."], "caution": "Some of these results are doubtful; see the notes after them.", "values": {"static_permittivity": 16.8, "electronic_permittivity": 9.7, "ionic_permittivity": 7.05, "refractive_index": 3.11, "principal_refractive_indices": [3.069, 3.096, 3.179], "birefringence": 0.11, "reflectance_below_the_gap": 0.264, "electronic_polarisability_Å3_per_formula_unit": 23.8, "static_permittivity_tensor": [[15.9, 0, 0], [0, 17.2, 0], [0, 0, 17.2]], "electronic_permittivity_tensor": [[10.1, 0, 0], [0, 9.58, 0], [0, 0, 9.42]], "born_charges_e": [{"site": "Sr", "mean": 2.56, "tensor": [[2.21, 0, 0], [0, 3.33, 0.23], [0, 0.43, 2.14]]}, {"site": "Ca", "mean": 1.99, "tensor": [[2.35, 0, 0], [0, 1.51, 0.31], [0, 0.15, 2.1]]}, {"site": "Zn", "mean": 1.59, "tensor": [[1.8, 0, 0], [0, 1.37, 0.24], [0, -0.18, 1.61]]}, {"site": "Sb", "mean": -2.94, "tensor": [[-3.0, 0, 0], [0, -3.2, 0.1], [0, -0.09, -2.63]]}, {"site": "As", "mean": -3.2, "tensor": [[-3.36, 0, 0], [0, -3.01, -0.28], [0, -0.29, -3.22]]}], "infrared_active_frequencies_cm-1": [69, 70, 85, 91, 92, 95, 108, 109, 111, 128, 130, 141, 146, 155, 162, 175, 179, 187, 205, 211, 212, 255], "permittivity_that_each_adds": [0.02, 0.16, 0.33, 0.78, 0.33, 0.0, 0.06, 0.02, 0.03, 0.05, 1.58, 0.04, 0.29, 0.45, 0.37, 0.16, 1.25, 0.6, 0.02, 0.18, 0.31, 0.0], "other_optical_frequencies_cm-1": [67, 94, 144, 165, 195], "highest_polar_longitudinal_frequency_cm-1": 255}, "structure": {"cell": {"a": 4.406, "b": 17.424, "c": 6.981}, "sites": [["Sr", "4a", 0, 0.1928, 0], ["Ca", "4a", 0, 0.0167, 0.2731], ["Zn", "4a", 0, 0.4113, 0.1219], ["Sb", "4a", 0, 0.165, 0.516], ["As", "4a", 0, 0.4427, 0.4902]], "relaxed_in": "r²SCAN+rVV10", "starting_structure": "a calculated one from the Open Quantum Materials Database"}, "ground_state": {"method": "r²SCAN+rVV10", "program": "dft", "energy_above_hull_meV_per_atom": 0, "magnetic_order": "none"}, "notes_on_the_results": {"notes": ["The least direct gap is only 1.04 eV in r²SCAN+rVV10, whose gaps are usually too narrow, so the electronic permittivity and the figures that grow with it may be too large. In our tests r²SCAN's ε∞ was 7% above measurement in GaAs, but 29% in Cu₂O, whose band edge has d states.", "Of the 7.05 that the ions add to the mean permittivity, 1.58 comes from the vibration at 130 cm⁻¹ (kinetic energy 68% Sr and 18% Sb), 1.25 from that at 179 cm⁻¹ (52% Zn, 25% Sb and 15% As) and 0.78 from that at 91 cm⁻¹ (42% Sb, 27% Sr, 12% Zn and 12% Ca). The lowest vibration that adds 0.1 or more is at 70 cm⁻¹ (56% Sb, 29% Sr and 12% Zn), and adds 0.16. The polar vibrations' mean frequency, weighted by what each adds and taken over inverse squares, is 126 cm⁻¹.", "The lowest optical vibration's kinetic energy is 44% Sb, 40% Sr and 14% Zn, and the highest one's 93% Ca."]}, "run_times": {"this_property": ["r²SCAN+rVV10 finite-difference Γ-point phonons with their ground state (10 atoms, 120 k-points): 2.1 min on 16 vCPUs (AMD EPYC).", "r²SCAN DFPT permittivity and Born charges with their ground state (10 atoms, 120 k-points, 420-point k-mesh for the density and further k-points of its own for the field's response): 81 s on 16 vCPUs (AMD EPYC).", "Together these used 55 vCPU-minutes."]}}